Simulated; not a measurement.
{"formula": "K3At2Cl", "space_group": "P-3m1", "property": "refractive index and optical absorption", "method": {"name": "r²SCAN+rVV10 by independent particles, moved to HSE06's gap, without excitons, local fields, phonons or spin–orbit coupling", "program": "dft", "known_error": "In our tests on 54 crystals with direct gaps over 1.2 eV, it missed the refractive index measured below the gap by 3% on average, while Abbe numbers were about a quarter too high, and absorption near the edge was often only half the measured."}, "notes": ["If p, d or f levels of At form a band edge, spin–orbit coupling mixes them, which can shrink the spread between polarisations.", "The onsets rest on HSE06's gap, which is too narrow in such halides, and leave out excitons, which lower a real edge and so take back part of that error. In our tests on five, that gap lay from 1.5 eV under the measured edge of absorption to 0.3 above it.", "The remaining notes are on the crystal's structure and ground state.", "Nearly all the compounds of At from which the hull is built are copies of like elements' compounds, so a missing competing phase is likelier than usual.", "Spin–orbit coupling, left out unless a result names it, is strong in At. In our r²SCAN tests it raised four astatides' formation energies by 0.2 eV per At atom, lowered KAtF₄'s by as much, and narrowed the astatides' gaps by up to 0.9 eV.", "The gap in r²SCAN+rVV10 is typically 20 to 30% too narrow, by our tests.", "With spin–orbit coupling a gap in r²SCAN+rVV10 is usually too narrow, so it needn't be nearer the real one than the gap without."], "caution": "Some of these results are doubtful; see the notes after them.", "structure": {"cell": {"a": 4.838, "c": 11.938}, "sites": [["K", "1a", 0, 0, 0], ["K", "2d", "1/3", "2/3", 0.3661], ["At", "2d", "1/3", "2/3", 0.8168], ["Cl", "1b", 0, 0, 0.5]], "relaxed_in": "r²SCAN+rVV10", "starting_structure": "a guess, made by putting other elements into another crystal's structure, with its cell estimated from like compounds, by learned potentials and a fit to DFT's volumes"}, "values": {"refractive_index_at_long_wavelengths": 1.76, "electronic_permittivity": 3.1, "refractive_index_at_589_nm": 1.81, "refractive_index_at_589_nm_by_polarisation": {"across c": 1.8, "along c": 1.81}, "birefringence_at_long_wavelengths": 0.007, "birefringence_at_589_nm": 0.007, "abbe_number": 23, "onset_of_direct_absorption_at_1_per_μm_eV": 4.02, "onset_above_band_gap_eV": 0.04, "onset_of_direct_absorption_at_10_per_μm_eV": 5.24, "direct_absorption_at_589_nm_per_μm": 0, "efficiency_of_an_ideal_solar_cell_0.5_μm_thick_by_direct_absorption_percent": 0.0}, "ground_state": {"method": "r²SCAN+rVV10", "program": "dft", "energy_above_hull_meV_per_atom": 22, "magnetic_order": "none"}, "notes_on_the_results": {"notes": ["Every transition is moved up by 0.42 eV, which makes the least direct gap 3.98 eV, as in HSE06. That is also its band gap.", "The transition across r²SCAN+rVV10's least direct gap, at Γ, is allowed: its Kane energy 2|p|²/m is 4.16 eV, as a mean over polarisations (6.2 across c and 0.00 along c). That is summed over the 2 transitions within about 0.03 eV of the lowest.", "Some polarisation reaches 1 per μm at 4.00 eV, and at 4.51 eV all of them do, a spread of 0.51 eV. By axis, it is first reached at 4.00 eV across c and 4.51 eV along c.", "Up to 11 eV, the mean ε₂, smoothed by 0.1 eV, has peaks of 5.6 at 6.6 eV and 4.9 at 8.7 eV.", "Spin–orbit coupling, which is left out, narrows the least direct gap by 0.93 eV, and may move the onsets by as much. A solar cell's efficiency could be far from this one."]}, "run_times": {"this_property": ["HSE06 single point with band energies (6 atoms, 36 k-points, bands at 2 k-points): 16 s on 16 vCPUs (Intel Xeon).", "r²SCAN+rVV10 single point with independent-particle optics, 2 runs (6 atoms, 72 k-points): 27 s (1 k-point for the optics, 19 empty bands) and 5.4 min (41 empty bands, k·p interpolation between the k-points) on 4 vCPUs (Intel Xeon).", "Together these used 28 vCPU-minutes."]}}